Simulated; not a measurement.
{"formula": "Ni2Pt7", "space_group": "P-31m", "property": "altermagnetism and spin splitting", "method": {"name": "r²SCAN", "program": "dft", "known_error": "Its classing of a given order agreed with a second analysis for all 137 antiferromagnets in our tests, so it is as sure as the calculated order and structure."}, "notes": ["The values leave out spin–orbit coupling.", "The remaining notes are on the crystal's structure and ground state.", "r²SCAN can give a metal moments that are too large, or that the real one lacks, and can choose the wrong order."], "structure": {"cell": {"a": 4.765, "c": 6.664}, "sites": [["Ni", "2c", "1/3", "2/3", 0], ["Pt", "1a", 0, 0, 0], ["Pt", "6k", 0.3385, 0, 0.3215]], "relaxed_in": "r²SCAN", "starting_structure": "a calculated one from the Alexandria database"}, "values": {"is_altermagnet": false, "largest_spin_moment_within_a_sphere_μB": 1.25}, "ground_state": {"method": "r²SCAN", "program": "dft", "energy_above_hull_meV_per_atom": 0, "magnetic_order": "antiferromagnetic"}, "notes_on_the_results": {"notes": ["In the calculated order, spins are parallel out to 5.50 Å, and opposed in all of the Ni–Ni pairs at 6.66 Å and in all at 7.21 Å. The real crystal's pattern can be another.", "It isn't an altermagnet, since a translation takes one spin's atoms to the other's, which makes the two spins' bands the same at every k-point. None of the orders that were searched is one."]}}